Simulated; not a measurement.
{"formula": "HfCrB2", "space_group": "Amm2", "property": "plasma frequency and Fermi velocity", "method": {"name": "r²SCAN", "program": "The DFT code and BoltzTraP2 26.3.1", "known_error": "In our tests on 28 metals, its plasma frequencies missed the measured ones by 13% in the median and were mostly too high, most of all in the magnets Fe and FeSn, at 1.7 and 2.6 times the measured."}, "notes": ["BoltzTraP2 interpolated the bands from 1925 irreducible k-points. The sums over the Fermi surface are at 300 K, without spin–orbit coupling. The plasma frequency is Drude's, unscreened. All electrons are taken to have one mean free path λ, which isn't calculated. Correlations that make electrons heavier are left out.", "The remaining notes are on the crystal's structure and ground state.", "r²SCAN puts the magnetic metals Cr, Fe and Co too low in energy beside many of their compounds, so one that has been made can seem unstable, most of all where that element is among its competing phases."], "caution": "Some of these results are doubtful; see the notes after them.", "structure": {"cell": {"a": 3.073, "b": 3.14, "c": 8.7}, "sites": [["Hf", "2a", 0, 0, 0], ["Cr", "2b", 0.5, 0, 0.288], ["B", "2a", 0, 0, 0.7165], ["B", "2b", 0.5, 0, 0.6142]], "relaxed_in": "r²SCAN", "starting_structure": "a guess, made by putting other elements into a known structure and scaling its cell"}, "values": {"plasma_frequency_eV": 0.95, "rms_fermi_velocity_1e5_m_per_s": 2.38, "resistivity_times_mean_free_path_1e-16_ohm_m2": 139, "lowest_plasma_frequency_eV": 0.76, "highest_plasma_frequency_eV": 1.03, "resistivity_times_mean_free_path_along_best_axis_1e-16_ohm_m2": 119, "resistivity_times_mean_free_path_along_worst_axis_1e-16_ohm_m2": 195}, "ground_state": {"method": "r²SCAN", "program": "dft", "energy_above_hull_meV_per_atom": 227, "magnetic_order": "none"}, "notes_on_the_results": {"notes": ["The plasma frequency is 1.03 eV along a, 1.03 along c and 0.76 along b, with a root mean square of 0.95. On their own k-mesh, these sums have 0.064 states per eV and atom at the Fermi level.", "The resistivity times λ is 119 × 10⁻¹⁶ Ω m² along a, 126 along c and 195 along b, with a harmonic mean of 139.", "In this method it has few carriers, whose number rests on a slight overlap of the bands, so these figures are only rough.", "The remaining notes are on the crystal's structure and ground state.", "The ground state's bands, in r²SCAN, touch or overlap only slightly, and that functional can close a real gap."]}, "run_times": {"this_property": ["r²SCAN single point with band energies, 4 runs (4 atoms, 972 k-points): from 13 s (bands at 320 k-points) to 23 s (bands at 736 k-points) on 4 vCPUs (AMD EPYC), summing to 67 s.", "r²SCAN single point with band energies (4 atoms, 972 k-points, bands at 1,925 k-points): 8 s on 16 vCPUs (AMD EPYC).", "BoltzTraP2, band interpolation and Boltzmann transport, 3 runs (4 atoms): from 4 s (3 bands, 288 irreducible k-points) to 23 s (3 bands, 1,925 irreducible k-points) on 4 vCPUs (AMD EPYC), summing to 33 s.", "Together these used 8.8 vCPU-minutes."]}}